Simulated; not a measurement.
{"formula": "FeNiRh6", "space_group": "P4/mmm", "property": "electric field gradients and quadrupole couplings", "method": {"name": "r²SCAN", "program": "our DFT code", "known_error": "In our tests on 74 crystals, none a known magnet or with a U, 83 quadrupole couplings lay typically 10% from the measured ones, but small ones can be far off, and in four salts with nearly degenerate d orbitals Fe's Mössbauer splittings were mostly 1.6 to 3 times too large."}, "notes": ["The gradients are for atoms at rest. Vzz is the tensor's principal value of largest size. A coupling is the size of eQVzz/h, for the isotope's tabulated quadrupole moment Q (Stone, IAEA, INDC(NDS)-0833, 2021). A site's number counts its element's sites in the structure's order.", "The gradient at Ni is less sure than the known error says. In our repeats of gradients over 0.3 × 10²¹ V/m² that passed our other checks, our DFT code's and VASP's sizes differed by over a quarter at 17 of 48 sites of Ni and 12 of 44 of Ir, against 4% of all others.", "The gradients are those of the magnetic state, whose order, uneven filling of the orbitals or slight distortion can give a site a gradient or an asymmetry that the structure's symmetry forbids. Where it makes a site's atoms differ, the largest is given. An NQR line leaves out the hyperfine field of that order, which would split it.", "The remaining notes are on the crystal's structure and ground state.", "r²SCAN puts the magnetic metals Cr, Fe and Co too low in energy beside many of their compounds, so one that has been made can seem unstable, most of all where that element is among its competing phases.", "r²SCAN can give a metal moments that are too large, or that the real one lacks, and can choose the wrong order."], "caution": "Some of these results are doubtful; see the notes after them.", "values": {"sites": {"Fe": {"Vzz_1e21_V_per_m2": -1.17, "asymmetry": 0.0}, "Ni": {"Vzz_1e21_V_per_m2": 0.36, "asymmetry": 0.0, "Vzz_axis": "along c", "isotope": "61Ni", "quadrupole_coupling_size_MHz": 1.43, "highest_NQR_line_MHz": 0.713}, "Rh1": {"Vzz_1e21_V_per_m2": 0.01}, "Rh2": {"Vzz_1e21_V_per_m2": 1.36, "asymmetry": 0.0}, "Rh3": {"Vzz_1e21_V_per_m2": 0.93, "asymmetry": 0.04}}}, "structure": {"cell": {"a": 3.764, "c": 7.526}, "sites": [["Fe", "1a", 0, 0, 0], ["Ni", "1b", 0, 0, 0.5], ["Rh", "1c", 0.5, 0.5, 0], ["Rh", "1d", 0.5, 0.5, 0.5], ["Rh", "4i", 0, 0.5, 0.2526]], "relaxed_in": "r²SCAN", "starting_structure": "a calculated one from the Alexandria database"}, "ground_state": {"method": "r²SCAN", "program": "our DFT code", "energy_above_hull_meV_per_atom": 35, "magnetic_order": "ferromagnetic"}, "notes_on_the_results": {"notes": ["At Ni, a coarser mesh of k-points changes the gradient by 16%.", "By Löwdin's projections, Ni's d orbitals hold 8.68 electrons, and dxy + dx²−y² − (dxz + dyz)/2 − dz² is +0.01, with z along the axis of Vzz. These counts move charge from anions to cations, so they compare only between sites with like neighbours, and to about 0.03 electron. A positive imbalance makes Vzz more positive, but uneven p orbitals, which aren't counted, often outweigh it.", "At Fe, Rh1, Rh2 and Rh3, a coarser mesh of k-points may change the gradient by up to a quarter, or by 0.04 × 10²¹ V/m² where it is small.", "At Rh1 the asymmetry comes out as 0.00. Only Vzz is given as a value, and it shows only that the gradient is near zero, since in a metal so small a one may be mostly the k-mesh's noise."]}, "run_times": {"this_property": ["Our DFT code, r²SCAN single point with electric field gradients, 2 runs (8 atoms, spin-polarised): 74 s (3,584 k-points) and 77 s (1,728 k-points) on 16 vCPUs.", "Our DFT code, r²SCAN single point (8 atoms, 800 k-points, spin-polarised): 98 s on 4 vCPUs (AMD EPYC).", "Together these used 47 vCPU-minutes."]}}